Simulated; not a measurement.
{"material": "amorphous In₁₈Ag₁₄Te₆₈", "nominal_atomic_percent": {"Ag": 14.0, "In": 18.0, "Te": 68.0}, "how_its_cells_were_made": "The learned potential PET-MAD-S 1.6 cooled 6 melts of about 100 atoms (starting temperature 1000 K) at 7.6 to 8.2 K/ps, under 1 GPa and with its pressure corrected to DFT's, to 45% of their starting temperature, and then to 300 K in a few ps. VASP, in r²SCAN+rVV10 without spin, then relaxed each glass's atoms and volume at 0 K. The melts were cooled under a load, which was chosen to bring six trial glasses near their measured densities. So fast a quench leaves more disorder than a real glass has, and the composition may really crystallise or unmix.", "cell": "Number 4 of 6. One cell's values scatter about the glass's.", "atoms_in_the_cell": {"Ag": 14, "In": 18, "Te": 68}, "structure": {"method": "A learned potential's quench, last relaxed in r²SCAN+rVV10 by our DFT code.", "cubic_cell_side_angstrom": 14.803, "positions_angstrom": {"Ag": [[13.98, 1.54, 1.74], [14.69, 12.23, 9.4], [1.91, 3.76, 4.12], [2.64, 10.61, 1.67], [8.53, 0.01, 11.49], [5.37, 0.38, 0.17], [2.08, 3.05, 7.53], [7.07, 11.35, 7.72], [3.83, 4.74, 13.82], [7.3, 3.34, 5.81], [6.09, 7.15, 6.74], [4.84, 11.85, 3.1], [6.75, 7.55, 10.89], [13.2, 13.65, 13.52]], "In": [[10.82, 11.82, 11.16], [9.59, 12.35, 5.55], [12.23, 2.85, 12.5], [9.99, 0.52, 3.58], [0.32, 6.26, 12.46], [11.81, 7.41, 7.22], [5.06, 0.17, 8.55], [5.72, 8.76, 0.1], [2.67, 13.75, 12.53], [14.7, 7.67, 3.48], [2.9, 11.97, 7.56], [9.46, 8.59, 13.23], [12.41, 7.06, 0.56], [11.95, 3.23, 7.76], [6.77, 12.2, 14.45], [3.12, 7.57, 9.03], [13.01, 13.15, 3.29], [8.66, 5.91, 1.87]], "Te": [[11.59, 12.16, 7.51], [10.31, 12.5, 2.79], [3.38, 2.44, 0.63], [14.61, 6.04, 7.21], [2.38, 0.82, 9.16], [4.66, 9.15, 5.47], [12.47, 9.0, 4.87], [3.85, 8.15, 3.01], [7.14, 5.92, 4.32], [12.76, 14.02, 10.7], [13.67, 11.48, 5.65], [12.39, 5.68, 12.9], [6.96, 10.55, 1.98], [5.52, 4.46, 9.79], [10.22, 6.24, 5.07], [6.12, 14.49, 2.74], [14.7, 10.09, 1.95], [4.69, 5.34, 3.01], [9.8, 2.56, 10.98], [9.99, 8.36, 1.25], [0.37, 12.2, 12.13], [8.75, 12.75, 9.56], [3.96, 12.62, 14.77], [7.07, 9.97, 12.63], [8.9, 14.0, 14.13], [9.62, 9.08, 8.27], [14.71, 13.5, 1.07], [8.56, 0.11, 5.96], [1.17, 4.38, 10.51], [10.34, 3.8, 1.17], [12.02, 5.55, 9.31], [13.64, 9.36, 14.28], [14.21, 9.48, 8.74], [1.85, 6.53, 0.07], [5.27, 13.08, 6.54], [5.5, 9.36, 9.04], [3.25, 1.6, 5.16], [12.01, 1.13, 14.62], [1.03, 8.56, 10.8], [4.18, 6.6, 11.58], [3.01, 9.07, 14.13], [3.61, 2.78, 11.54], [3.98, 5.2, 7.52], [13.26, 5.39, 2.63], [5.26, 13.64, 11.18], [2.3, 12.13, 4.08], [14.36, 3.39, 6.29], [14.3, 2.17, 10.7], [8.34, 1.97, 1.79], [12.72, 0.98, 4.24], [8.26, 5.97, 12.67], [10.76, 11.94, 13.98], [8.09, 6.72, 8.57], [6.09, 1.37, 12.5], [10.1, 3.51, 5.57], [1.75, 6.33, 5.15], [3.68, 11.18, 10.24], [6.86, 2.27, 8.34], [5.68, 2.23, 3.8], [10.82, 0.93, 8.98], [1.69, 1.51, 13.41], [1.89, 14.73, 3.2], [0.76, 3.79, 1.61], [6.42, 5.91, 14.8], [8.46, 9.75, 5.75], [0.85, 13.86, 7.4], [2.05, 9.35, 6.79], [11.42, 9.03, 11.24]]}}, "density": {"method": "The volume that VASP's r²SCAN+rVV10 gave after the learned potential's quench.", "known_error": "It was about 4% under the measured density in 32 chalcogenide glasses and films.", "g_per_cm3": 6.27}, "thermal_conductivity": {"method": "Calculated by the harmonic theory of Allen and Feldman, in r²SCAN+rVV10 without spin, by our plane-wave PAW DFT code. That relaxed the cell's atoms again at its volume, to 0.003 eV/Å, and found its force constants by perturbation theory, at 420 eV and Γ. They were interpolated to 4×4×4 wavevectors. The long-ranged forces of the Born charges are left out in this cell, where the filled and empty levels at that k-point, which may be a defect's, lie within 0.5 eV, and the levels there are smeared by 0.05 eV. A mode's diffusivity sums its couplings to the others by the heat flux, and we gave that sum's delta function a Gaussian's standard deviation of 0.29 meV, which is four spacings of the lower half of the modes. The modes have Bose–Einstein statistics, and the structure is frozen at every temperature. Anharmonicity, the long free paths of sound waves, any electrons' heat and a film's interfaces are left out.", "known_error": "It usually reads low, and it failed its check on changes. For about 35 chalcogenide glasses and films at room temperature, it gave a median of about 0.75 of the measured value, and 0.6 to 1.15 for eight in ten. Most bulk selenides read about 0.7, as did Ge₂Sb₂Te₅, the best-measured film, while one laboratory's films and two Te-rich glasses mostly read high. It followed the changes among bulk Ge–Ga–Se glasses, but among like tellurides it did worse than assuming none. Other temperatures are unchecked, and many such glasses soften or crystallise below 600 K.", "at_300_k_w_per_m_k": 0.139, "along_x_y_and_z_at_300_k_w_per_m_k": [0.135, 0.151, 0.13], "by_temperature_w_per_m_k": {"100 K": 0.131, "150 K": 0.136, "200 K": 0.137, "250 K": 0.138, "300 K": 0.139, "400 K": 0.139, "500 K": 0.139, "600 K": 0.14}}, "run_times": ["r²SCAN+rVV10 relaxation, perturbation theory and Allen–Feldman sums in our DFT code (100 atoms): 4,482 s on 16 vCPUs (AMD EPYC)."]}